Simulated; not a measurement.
{"title": "HCOOH breaking the last Si–O back bond of (*O)SiF₃, on α-cristobalite SiO₂(101) with 4.9 single silanols per nm² (after 2 HF)", "sort": "cleavage of the last back bond", "process": "chemical etching, by neutral molecules or atoms in a vacuum, with no ions, light or solvent", "equation": "(*O)SiF₃ + HCOOH(g) → *OH + SiF₃(OCHO)(g)", "notation": "A star marks an atom that is bound to the rest of the solid, a dot a dangling bond, and (g) one molecule or atom in the gas.", "surface": "α-cristobalite SiO₂(101) with 4.9 single silanols per nm². On the reacting Si atom, F took the place of OH. The surface had already been through (*O)₃SiF + HF(g) → (*O)₂SiF₂ + *OH. Then came (*O)₂SiF₂ + HF(g) → (*O)SiF₃ + *OH. Each earlier step gave the lowest such product that a search found, whatever its barrier.", "molecules": ["HCOOH, formic acid"], "series": [{"series": "A molecule breaks one of a surface atom's bonds (the proton's relay: none; the surface: α-cristobalite SiO₂(101) with 4.9 single silanols per nm²; the site: 1; the bond: to *O (a back bond); the atom's end groups: F₃; the atom's bonds to the solid: 1; the earlier steps: 2 × HF)", "what_changes": "the etchant", "here": "HCOOH"}, {"series": "A molecule breaks one of a surface atom's bonds (the etchant: HCOOH; the proton's relay: none; the atom's end groups: F₃; the atom's bonds to the solid: 1; the earlier steps: 2 × HF; the kind of bond: one to the solid)", "what_changes": "the surface and its site", "here": "α-cristobalite SiO₂(101) with 4.9 single silanols per nm²; site 1; (*O)SiF₃; bond to *O (a back bond)"}, {"series": "A molecule breaks one of a surface atom's bonds (the etchant: HCOOH; the proton's relay: none; the surface: α-cristobalite SiO₂(101) with 4.9 single silanols per nm²; the site: 1; the atom's end groups at first: F; the kind of bond: one to the solid; the earlier steps' gas: HF)", "what_changes": "the number of earlier steps on that atom", "here": "2, (*O)SiF₃, bond to *O (a back bond)"}], "method": {"slab": "The slab was cut from the bulk crystal, with two sheets of tetrahedra. Its lowest layers are held at the bulk's places, and their cut bonds are capped with H. Its top was annealed with the learned potential PET-MAD-S 1.6, and r²SCAN+rVV10 then chose among several forms. For this record DFT relaxed all but the 40 held atoms of the slab's 115 (Si₃₂H₁₇O₆₃F₃), in a periodic cell of 12.86 by 12.86 Å at 99° (1.63 nm²) that is 25 Å high. The cell's sides and the held atoms' places were set beforehand, with our DFT code, another plane-wave PAW code.", "dft": "Plane-wave PAW DFT in VASP 6.6.1, with a cutoff of 500 eV, the Γ point alone, Gaussian smearing of 0.01 eV and a dipole correction. Each gas is one molecule in a box, at the same cutoff. The PAW datasets are VASP's C_GW_new, F_GW_new, H_GW, O_GW_new and Si, whose projectors are applied in real space on slabs. Structures were converged on r²SCAN+rVV10's own forces, to 0.03 eV/Å unless a doubt says otherwise, by our optimiser, in which a learned potential only chooses the next point. Each energy is then a single point from a fresh start, with its total moment held at a whole number. Where a closed shell on a slab had orbitals that polarise easily, or a narrow gap, a start with opposed moments was tried too, and a triplet if that won, if the gap was narrow or, in r²SCAN+rVV10, if one atom had filled and empty levels close together. A molecule with a small gap was tried at other total moments. Other methods began from r²SCAN+rVV10's moments, and on a slab kept an open shell's total. The lowest state is given, and that search can miss a lower one. The values in HSE06-D3(BJ), rev-vdW-DF2 and RPBE are such single points on r²SCAN+rVV10's structures, and not those methods' own minima or saddles. RPBE has no dispersion term, so can put a state that dispersion binds, as it does a large adsorbed molecule, far too high. Short launches in RPBE start each run, seed its spins, and print the charges of r²SCAN+rVV10's orbitals, which they then hold still. Their energies and forces, of which VASP can warn, aren't used. HSE06's exact exchange is on VASP's coarser grid (PRECFOCK = Fast), which by an estimate puts about 1% of such cases off by 0.02 to 0.05 eV, or over 10% of a small value.", "search": "Paths were searched with the potential PET-MAD (PET-MAD-S 1.6, learned from r²SCAN without spin), with D3(BJ) added. From 1 choice of reacting atoms it relaxed 179 poses with the bonds half made, tried to climb from 27 of them to saddles, and drove the bonds from 16 other starts, and found 7 paths, repeats included. 6 of the lowest paths were then tried in DFT. The record gives one that runs downhill from the gas if there is one, and otherwise the lowest, preferring those without side reactions. Each saddle has a negative curvature in DFT, and was followed down on both sides. A lower path, or another reaction altogether, may exist. Any barrier between the gas and the path's start wasn't searched for in DFT. Beside those counts, a second search from 40 new starts, with another learned potential, offered DFT two further paths. The path that is given came from it. The lowest product was also sought by a second search, from new starts.", "clusters": "A value “on a cluster” is the slab's in HSE06-D3(BJ), plus the named method's less HSE06-D3(BJ)'s on CH9F3O4Si3, which is cut from each structure around the reacting atoms, with H on its 6 cut bonds. A gas is its own cluster. Those runs are PySCF's, all-electron and scalar-relativistic (X2C), with density fitting and no counterpoise correction. The functionals are in x2c-TZVPPall with added diffuse functions, and the VV10 and rVV10 terms are evaluated on densities that were converged without them. CCSD(T) is on restricted Hartree–Fock orbitals in x2c-TZVPPall, with a frozen core, and without the empty natural orbitals that MP2 and HSE06 hardly fill. MP2 adds those orbitals and the step to x2c-QZVPPall with diffuse functions, without extrapolating. Whatever the cluster leaves out, such as most of a molecule's binding by dispersion, stays the hybrid's. As a test of the cut, the change from r²SCAN+rVV10 to HSE06-D3(BJ) in the reaction energy differs by 0.06 eV between cluster and slab, or 12% of that value. In six steps of deposition, ωB97M-V's values on a cluster lay a mean 0.07 eV (6%) from its values on the whole slab in our DFT code, mostly binding more, and 0.19 eV (25%) for one adsorption.", "zero_point_terms": "They are harmonic, from the vibrations of 11 atoms at and around the reacting bonds, with all the others held. DFT's are from central differences of 0.03 Å, which soften the turning of an X–H, so that a free H₂'s or HF's reads up to about 200i cm⁻¹. "}, "known_errors": ["Where 17 saddles from the same search were set against experiments, mostly for small molecules on silicon and metals, r²SCAN+rVV10's energy from the gas was off by 0.38 eV on average (70% of their mean size), and too low in 16. Against seven measured activation energies of eliminations from silanes, halodisilanes and germanes in the gas, r²SCAN+rVV10 with zero-point terms was off by 0.18 eV on average (8%), and missed our mark on the changes between like reactions (0.28 eV off, or about 100% of their mean size). On those molecules ωB97M-V (7%) and CCSD(T) (5%) met our marks. The highest step of one atom's removal didn't predict the measured activation energies of eight whole etches of Si and SiO₂, and missed our mark. Three of those, all by halogens or their atoms, had a stage for which no path to a stable product was found, and the other five were off by 0.8 eV on average (about 80%). These checks, and any counts of repeated searches, are from calculations in our DFT code, another code. The quickest 26 of 28 steps that were searched afresh in both codes had the same sort of outcome, though in one a search found only a part of the path. Their r²SCAN+rVV10 barriers and other energies differed by a mean 0.018 eV (under 2%), and by at most 0.05 eV but for two reaction energies (0.13 and 0.28 eV), whose searches probably found different products. The other 2 weren't compared.", "In a random 44 steps with a whole barrier, a harder search from another seed moved that by a mean 0.04 eV (3%), and lowered no highest saddle by over 0.05 eV, but in two it found only a barrier 0.3 or 0.5 eV (5 or 48%) higher. Of eight with a partial or stray path, it lowered one by 1.05 eV (75% of those barriers' mean). Of 11 with no barrier, it gave a saddle in one. ", "Energies are electronic ones, extrapolated to no smearing, with no zero-point, thermal or entropy terms and no spin–orbit coupling. They hold for this slab and coverage, and the slab's size wasn't varied for this case.", "A surface that earlier steps prepared may not be in its lowest form. "], "doubts": ["Some of these results are doubtful; see the notes after them."], "reacting_bonds": {"mechanism_searched": "The reacting Si atom gains OCHO, and the O atom from which it parts gains H.", "site_and_mechanism": "directly", "bonds_to_form": ["Si81–O118", "O85–H119"], "bonds_to_break": ["O116–H119", "Si81–O85"]}, "outcome": "One saddle was found on the path. The step's largest rise is from the adsorbed complex to the products apart.", "values": [{"quantity": "barrier, for a later part of the step", "definition": "The energy of the saddle less that of the adsorbed complex. The path itself starts 0.40 eV above the latter, and no barrier between those two was calculated.", "eV": {"r²SCAN+rVV10": 1.03, "CCSD(T) on a cluster": 1.16, "HSE06-D3(BJ)": 1.15, "rev-vdW-DF2": 1.07, "RPBE": 1.42, "ωB97M-V on a cluster": 1.06}, "agreement": "The slab's 3 methods with dispersion span 0.12 eV, or 12% of r²SCAN+rVV10's value.", "zero_point_term_to_add_eV": {"r²SCAN+rVV10": -0.02}}, {"quantity": "saddle's energy from the gas, for a later part of the step", "definition": "The energy of the saddle less that of the reactants apart. It's negative where the saddle lies below the gas's level.", "eV": {"r²SCAN+rVV10": 0.26, "CCSD(T) on a cluster": 0.44, "HSE06-D3(BJ)": 0.43, "rev-vdW-DF2": 0.37, "RPBE": 1.32, "ωB97M-V on a cluster": 0.35}, "agreement": "The slab's 3 methods with dispersion agree on the sign, and span 0.17 eV, or 65% of r²SCAN+rVV10's value. RPBE, without dispersion, has the same sign as r²SCAN+rVV10.", "zero_point_term_to_add_eV": {"r²SCAN+rVV10": 0.04}}, {"quantity": "reverse barrier, for a part of the step", "definition": "The energy of the saddle less that of the path's end.", "eV": {"r²SCAN+rVV10": 0.44, "CCSD(T) on a cluster": 0.52, "HSE06-D3(BJ)": 0.51, "rev-vdW-DF2": 0.49, "RPBE": 0.95, "ωB97M-V on a cluster": 0.46}, "agreement": "The slab's 3 methods with dispersion span 0.07 eV, or 16% of r²SCAN+rVV10's value.", "zero_point_term_to_add_eV": {"r²SCAN+rVV10": 0.01}}, {"quantity": "largest rise", "definition": "Each method's own largest rise from one state to a later one, between the reactants and the products, among the states that it calculated. In r²SCAN+rVV10 it's from the adsorbed complex to the products apart.", "eV": {"r²SCAN+rVV10": 1.32, "CCSD(T) on a cluster": 1.3, "HSE06-D3(BJ)": 1.33, "rev-vdW-DF2": 1.2, "RPBE": 1.42, "ωB97M-V on a cluster": 1.3}, "agreement": "The slab's 3 methods with dispersion span 0.13 eV, or 10% of r²SCAN+rVV10's value.", "zero_point_term_to_add_eV": {"r²SCAN+rVV10": -0.06}}, {"quantity": "adsorption energy", "definition": "The energy of the adsorbed complex less that of the reactants apart. It's negative where the gas binds, before it reacts. Only places near the reacting sites were searched.", "eV": {"r²SCAN+rVV10": -0.78, "CCSD(T) on a cluster": -0.71, "HSE06-D3(BJ)": -0.72, "rev-vdW-DF2": -0.7, "RPBE": -0.1, "ωB97M-V on a cluster": -0.71}, "agreement": "The slab's 3 methods with dispersion agree on the sign, and span 0.08 eV, or 10% of r²SCAN+rVV10's value. RPBE, without dispersion, has the same sign as r²SCAN+rVV10.", "zero_point_term_to_add_eV": {"r²SCAN+rVV10": 0.05}}, {"quantity": "reaction energy", "definition": "The energy of the products apart less that of the reactants apart. It's negative where the step releases energy. The surface after was relaxed from this path's end, and may not be in its lowest form.", "eV": {"r²SCAN+rVV10": 0.54, "CCSD(T) on a cluster": 0.59, "HSE06-D3(BJ)": 0.6, "rev-vdW-DF2": 0.49, "RPBE": 0.23, "ωB97M-V on a cluster": 0.59}, "agreement": "The slab's 3 methods with dispersion agree on the sign, and span 0.11 eV, or 20% of r²SCAN+rVV10's value. RPBE, without dispersion, has the same sign as r²SCAN+rVV10.", "zero_point_term_to_add_eV": {"r²SCAN+rVV10": -0.01}}, {"quantity": "reaction energy to the lowest product found", "definition": "The same equation's energy, to the lowest product of a separate search over sites and conformers, which a learned potential proposed and DFT relaxed. No path to that product was calculated. This case's series take this value. Its route or site: directly. In it O85 is bonded to H119 and Si61; H119 is bonded to O85.", "eV": {"r²SCAN+rVV10": 0.45, "HSE06-D3(BJ)": 0.52, "rev-vdW-DF2": 0.41, "RPBE": 0.16}, "agreement": "The slab's 3 methods with dispersion agree on the sign, and span 0.11 eV, or 24% of r²SCAN+rVV10's value. RPBE, without dispersion, has the same sign as r²SCAN+rVV10."}, {"quantity": "reaction energy before anything leaves", "definition": "The energy of the path's end less that of the reactants apart.", "eV": {"r²SCAN+rVV10": -0.18, "CCSD(T) on a cluster": -0.08, "HSE06-D3(BJ)": -0.08, "rev-vdW-DF2": -0.12, "RPBE": 0.36, "ωB97M-V on a cluster": -0.11}, "agreement": "The slab's 3 methods with dispersion agree on the sign, and span 0.10 eV, or 56% of r²SCAN+rVV10's value. RPBE, without dispersion, has the opposite sign to r²SCAN+rVV10.", "zero_point_term_to_add_eV": {"r²SCAN+rVV10": 0.03}}, {"quantity": "desorption energy of what leaves", "definition": "The energy of the products apart less that of the path's end. It includes the surface's relaxation afterwards, and no barrier to it was searched for.", "eV": {"r²SCAN+rVV10": 0.72, "CCSD(T) on a cluster": 0.67, "HSE06-D3(BJ)": 0.68, "rev-vdW-DF2": 0.62, "RPBE": -0.13, "ωB97M-V on a cluster": 0.69}, "agreement": "The slab's 3 methods with dispersion agree on the sign, and span 0.10 eV, or 14% of r²SCAN+rVV10's value. RPBE, without dispersion, has the opposite sign to r²SCAN+rVV10.", "zero_point_term_to_add_eV": {"r²SCAN+rVV10": -0.04}}], "notes": ["The first search's path had its top at +0.26 eV from the reactants apart in r²SCAN+rVV10, and a saddle at which none of the step's bonds was clearly changing. So the search was repeated from another seed. That gave a path whose saddles and end reach +0.22 eV, and whose reaction energy, with any further reactions, is +0.54 eV. It was less sound or not clearly better, so this record gives the first. The first's reaction energy is +0.54 eV."], "states": {"about": "All of these are r²SCAN+rVV10's, unless a key names another method. An atom's number is its place in the cell, and a bonded neighbour is any atom within about 1.3 times the sum of the covalent radii, which at a saddle can be a mere contact. Energies count from the surface before the step, with any arriving gas far away. An imaginary wavenumber is from DFT's curvature along a direction that the optimiser's model gave, so its size is roughly a lower limit. Stiff vibrations are the harmonic ones above 1300 cm⁻¹, of the atoms around the reacting bonds alone. A slab's gap and edges are those of the whole thin slab at its k-points, surface states and underside included, so they aren't the material's own. Where a molecule has no bound empty level, its LUMO is a state of its box. The dipole is the whole cell's, and is positive where its positive end is on top. Bader's charges are from VASP's smooth valence density, in basins that critic2 found, and in tests lay up to 0.23 e from those of our DFT code (about 6% of Si's, and 10% of H's). ", "in_order": [{"state": "the surface before the step", "is": "a minimum", "lengths_Å": {"Si81–O85": 1.59}, "bonded_neighbours_Å": {"Si81": "F111 1.57, F114 1.57, F112 1.57, O85 1.59", "O85": "Si81 1.59, Si61 1.62"}, "bader_charges_e": {"Si81": 3.28, "O85": -1.62}, "gap_eV": {"r²SCAN+rVV10": 6.63, "HSE06-D3(BJ)": 7.73}, "band_edges_from_the_vacuum_eV": {"r²SCAN+rVV10": {"highest_filled": -8.26, "lowest_empty": -1.62}, "HSE06-D3(BJ)": {"highest_filled": -9.2, "lowest_empty": -1.47}}, "dipole_e_Å": -0.17, "angles_deg": {"Si81–O85–Si61": 147}}, {"state": "the arriving gas", "is": "a molecule of CH₂O₂", "lengths_Å": {"O116–H119": 0.97}, "stiff_vibrations_per_cm": [1392, 1813, 3029, 3675], "bonded_neighbours_Å": {"O116": "H119 0.97, C117 1.34", "O118": "C117 1.20", "H119": "O116 0.97"}, "bader_charges_e": {"O116": -1.19, "O118": -1.2, "H119": 0.64}, "homo_lumo_gap_eV": {"r²SCAN+rVV10": 6.05, "HSE06-D3(BJ)": 7.46}}, {"state": "the adsorbed complex", "is": "a minimum off the path, the lowest that was found with the gas whole, which may lie at another site", "energy_eV": -0.78, "lengths_Å": {"O116–H119": 1.0, "H119–O98": 1.64, "O118–H104": 1.75}, "stiff_vibrations_per_cm": [1389, 1406, 1782, 3004, 3126], "bonded_neighbours_Å": {"O98": "H102 0.97, Si74 1.65", "H104": "O100 0.99", "O116": "H119 1.00, C117 1.32", "O118": "C117 1.21", "H119": "O116 1.00"}, "bader_charges_e": {"O98": -1.49, "H104": 0.7, "O116": -1.24, "O118": -1.19, "H119": 0.68, "sum over the atoms from the gas": 0.0}, "gap_eV": {"r²SCAN+rVV10": 5.99, "HSE06-D3(BJ)": 7.35}, "dipole_e_Å": -0.41}, {"state": "the path's start", "is": "a minimum", "energy_eV": -0.37, "lengths_Å": {"Si81–O118": 1.92, "O85–H119": 3.06, "O116–H119": 1.0, "Si81–O85": 1.7}, "other_bonds_since_the_reactants": "O78–Si81 formed"}, {"state": "the saddle", "is": "a saddle", "energy_eV": 0.26, "lengths_Å": {"Si81–O118": 1.66, "O85–H119": 0.98, "O116–H119": 1.74, "Si81–O85": 2.86}, "angles_deg": {"O85–Si81–O118": 72, "O116–H119–O85": 155, "Si81–O85–H119": 83}, "stiff_vibrations_per_cm": [1386, 1758, 3094, 3390], "bonded_neighbours_Å": {"Si81": "F111 1.57, F112 1.59, F114 1.60, O118 1.66", "O85": "H119 0.98, Si61 1.61", "O116": "C117 1.20", "O118": "C117 1.35, Si81 1.66", "H119": "O85 0.98"}, "bader_charges_e": {"Si81": 3.27, "O85": -1.5, "O116": -1.18, "O118": -1.39, "H119": 0.69}, "gap_eV": {"r²SCAN+rVV10": 5.9, "HSE06-D3(BJ)": 7.37}, "dipole_e_Å": -0.29}, {"state": "the path's end", "is": "a minimum", "energy_eV": -0.18, "lengths_Å": {"Si81–O118": 1.65, "O85–H119": 0.97, "O116–H119": 1.92, "Si81–O85": 3.94}, "stiff_vibrations_per_cm": [1408, 1755, 3068, 3667], "bonded_neighbours_Å": {"Si81": "F111 1.56, F112 1.56, F114 1.57, O118 1.65", "O85": "H119 0.97, Si61 1.64", "O116": "C117 1.20", "O118": "C117 1.36, Si81 1.65", "H119": "O85 0.97"}, "bader_charges_e": {"Si81": 3.27, "O85": -1.48, "O116": -1.19, "O118": -1.39, "H119": 0.69}, "gap_eV": {"r²SCAN+rVV10": 5.49, "HSE06-D3(BJ)": 6.92}, "dipole_e_Å": 0.09}, {"state": "the surface after the step", "is": "a minimum", "lengths_Å": {"O85–H119": 0.96}, "stiff_vibrations_per_cm": [3824], "bonded_neighbours_Å": {"O85": "H119 0.96, Si61 1.65", "H119": "O85 0.96"}, "bader_charges_e": {"O85": -1.46, "H119": 0.68}, "gap_eV": {"r²SCAN+rVV10": 6.48, "HSE06-D3(BJ)": 7.49}, "band_edges_from_the_vacuum_eV": {"r²SCAN+rVV10": {"highest_filled": -7.94, "lowest_empty": -1.46}, "HSE06-D3(BJ)": {"highest_filled": -8.87, "lowest_empty": -1.38}}, "dipole_e_Å": 0.09}, {"state": "the leaving gas", "is": "a molecule of SiCHO₂F₃", "lengths_Å": {"Si81–O118": 1.64}, "stiff_vibrations_per_cm": [1378, 1805, 3058], "bonded_neighbours_Å": {"Si81": "F114 1.56, F112 1.56, F111 1.56, O118 1.64", "O116": "C117 1.19", "O118": "C117 1.36, Si81 1.64"}, "bader_charges_e": {"Si81": 3.28, "O116": -1.17, "O118": -1.39}, "homo_lumo_gap_eV": {"r²SCAN+rVV10": 5.91, "HSE06-D3(BJ)": 7.35}}]}, "structures": {"about": "Positions in Å of the reacting groups and the atoms that hold them, with the vacuum along +z. The minima and saddles are r²SCAN+rVV10's. The slab is periodic in its plane, so two bonded atoms may be printed a cell apart.", "the path's start": "Si61 7.18 14.26 11.94; O78 3.77 12.86 12.35; Si81 4.67 13.50 13.87; O85 6.05 13.69 12.90; F111 4.03 14.98 13.66; F112 5.49 13.88 15.28; F114 3.31 13.02 14.74; O116 6.56 11.70 15.81; C117 5.91 11.11 14.88; O118 5.16 11.65 14.05; H119 6.32 12.68 15.77; H120 6.03 10.02 14.84", "the saddle": "Si61 7.48 14.18 11.84; O78 3.59 12.84 12.53; Si81 4.26 13.29 14.67; O85 6.52 13.49 12.94; F111 4.34 14.71 14.02; F112 4.93 13.58 16.08; F114 2.72 13.05 15.04; O116 7.04 11.79 14.92; C117 5.99 11.21 14.85; O118 4.83 11.75 14.41; H119 6.96 12.97 13.64; H120 5.84 10.15 15.11", "the path's end": "Si61 7.41 14.13 11.84; O78 3.45 13.26 12.56; Si81 3.94 13.13 15.91; O85 6.25 13.40 12.73; F111 4.65 14.24 15.08; F112 4.57 13.05 17.33; F114 2.42 13.49 16.04; O116 6.15 11.69 14.93; C117 5.12 11.09 14.81; O118 3.93 11.64 15.20; H119 6.47 13.05 13.60; H120 4.99 10.08 14.42"}, "notes_on_the_results": {"doubts": ["The path's start lies 0.40 eV above the adsorbed complex. No path up to it was converged, so a higher saddle may lie there.", "By the path's start Si81, F111, F112 and F114 have already moved by over 1 Å, with O78–Si81 formed. No saddle was located for that, and one may lie higher.", "At the saddle none of the step's own bonds is clearly forming or breaking: each is either well beyond a bond's length or little changed by the unstable mode, in which F112 moves most. So it's either a very loose saddle or that of another motion on the way, such as a group's turning. Values that rest on it are this path's, and a better path may lie lower."]}, "run_times": ["search for the lowest product with the learned potential PET-MAD and D3(BJ), 3 runs (113 to 120 atoms): 474 to 752 s each on 16 vCPUs (AMD EPYC).", "relaxations with the learned potential PET-MAD and D3(BJ) (115 atoms): 637 s on 8 vCPUs (AMD EPYC).", "search for the step's paths with the learned potential PET-MAD and D3(BJ), 2 runs (120 atoms): 4,825 to 9,516 s each on 16 vCPUs (AMD EPYC).", "starts for a second search with the learned potential PET-MAD and D3(BJ), 2 runs (120 atoms): 456 to 528 s each on 8 vCPUs (AMD EPYC).", "searches for saddles and their ends with a learned potential, and not DFT, 2 runs (120 atoms): 140 to 234 s each on one shared H100.", "single points on a second search's paths with the learned potential PET-MAD and D3(BJ), 2 runs (120 atoms): 274 to 596 s each on 4 vCPUs (AMD EPYC).", "first guesses at the step's saddles with the learned potential PET-MAD and D3(BJ) (120 atoms): 581 s on 16 vCPUs (AMD EPYC).", "relaxations with a learned potential, and not DFT (112 atoms): 29 s on one shared H100.", "checks of the proposed structures with the learned potential PET-MAD and D3(BJ) (120 atoms): 80 s on 8 vCPUs (AMD EPYC).", "single points of a molecule or a capped cluster in HSE06-D3(BJ), ωB97M-V, r²SCAN+rVV10, in a triple-zeta basis, in PySCF, 4 runs (5 to 15 atoms): 19 to 91 s each on 8 vCPUs (AMD EPYC).", "CCSD(T) of a molecule or a capped cluster in a triple-zeta basis, with MP2 in a quadruple-zeta one, in PySCF, 5 runs (8 to 20 atoms): 97 to 2,074 s each on 16 vCPUs (AMD EPYC, Intel Xeon).", "CCSD(T) of a molecule or a capped cluster in a triple-zeta basis, with MP2 in a quadruple-zeta one, in PySCF, 2 runs (5 to 12 atoms): 14 to 51 s each on 8 vCPUs (AMD EPYC).", "single points of a molecule or a capped cluster in HSE06-D3(BJ), ωB97M-V, r²SCAN+rVV10, in a triple-zeta basis, in PySCF, 3 runs (20 atoms): 114 to 152 s each on 16 vCPUs (AMD EPYC, Intel Xeon)."]}